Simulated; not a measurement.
{"formula": "Hg2GeSiAs4", "space_group": "I-4", "property": "point defect", "of": {"defect": "As vacancy"}, "method": {"name": "r²SCAN+rVV10 supercell at one k-point, searched from several starting structures in PBEsol, corrected for its size, and set against HSE06's band edges", "program": "VASP 6.6.1, with our DFT code for the band edges and the permittivity, and pydefect 0.10.1 for the correction", "known_error": "Seven anion vacancies' levels were 0.6 eV from measured ones on average; formation energies were 0.5 eV off for Schottky and Frenkel pairs, nearly all in halides, and a like calculation of neutral oxygen vacancies was 0.8 eV off; those tests had no host whose gap r²SCAN closes."}, "caution": "Some of these results are doubtful; see the notes after them.", "values": {"host_band_gap_eV": 0.09, "stable_charges": [0, -1], "further_charges_may_be_stable": true, "transition_levels": [{"charges": "0/-1", "above_valence_band_eV": 0.07, "below_conduction_band_eV": 0.02, "kind": "probably a shallow acceptor"}], "formation_energy_with_fermi_level_at_valence_band_top_eV": {"0": 1.48, "-1": 1.56, "-2": 2.32}, "formation_energy_with_fermi_level_in_mid_gap_eV": 1.48, "growth_for_these_energies": {"favours_the_defect": "most", "chemical_potentials_from_elements_at_0_K_eV": {"As": -0.07}, "in_equilibrium_with": ["the phases into which the crystal would decompose, in its place", "solid GeAs₂ from the Materials Project", "solid GeAs from the Materials Project"]}, "opposite_growth": {"chemical_potentials_from_elements_at_0_K_eV": {"As": 0.0}, "in_equilibrium_with": ["the phases into which the crystal would decompose, in its place", "elemental As"], "adds_to_formation_energy_eV": 0.07}, "unpaired_electrons": {"0": 1, "-1": 0}}, "structure": {"cell": {"a": 5.916, "c": 11.156}, "sites": [["Hg", "2a", 0, 0, 0], ["Hg", "2c", 0, 0.5, 0.25], ["Ge", "2b", 0, 0, 0.5], ["Si", "2d", 0, 0.5, 0.75], ["As", "8g", 0.2171, 0.2558, 0.6277]], "relaxed_in": "r²SCAN+rVV10", "starting_structure": "a calculated one from the Open Quantum Materials Database"}, "ground_state": {"method": "r²SCAN+rVV10", "program": "our DFT code", "energy_above_hull_meV_per_atom": 47, "magnetic_order": "none"}, "notes_on_the_results": {"notes": ["Charges from +3 to −3 were calculated, in a supercell of 48 atoms whose images lie 10.9 Å apart. There, at one mean-value k-point, away from Γ, VASP relaxed 23 defect structures with PBEsol, and then, with r²SCAN+rVV10, the best at each charge that the defect held. A relaxation stops, often at its first step in the second functional, once it is predicted to gain under 4 meV more in the first or 8 meV in the second, and that gain is counted. One that runs out of steps may have up to 50 meV left. The size correction (after Kumagai and Oba) uses a static permittivity of 24, from our DFT code's perturbation theory with r²SCAN. That functional gives this crystal next to no gap, so the permittivity is a rough one, from a coarse k-mesh that avoids the points of high symmetry.", "Aligned by the mean electrostatic potential, HSE06's valence-band top lies 0.12 eV below r²SCAN+rVV10's, and its conduction-band bottom 0.05 eV below r²SCAN+rVV10's, whose gap is 0.02 eV with the supercell's settings. Since its bands meet or nearly do, r²SCAN+rVV10's edges needn't be the same states as HSE06's, so whatever rests on them is rough. Spin–orbit coupling is left out, and may narrow that gap by up to a few tenths of an eV. Unless it is said below, a deep level stays put while those edges move, so its depth changes by that edge's shift.", "At a charge of 0 the hole has a wide orbital made of the band's own states, so that hole's energy is counted from the valence-band top, and moves with it from r²SCAN to HSE06.", "At a charge of 0, with one unpaired electron and 42% of the atoms' spin on one Ge, three As and one Hg, one Hg atom nearby moves 2.0 Å towards the site, and then has 1 Si at 2.63 Å, 1 Ge at 2.79 Å, 1 As at 3.07 Å and 1 Hg at 3.21 Å. At a charge of −1, one Hg atom nearby moves 1.7 Å towards the site, and then has 1 Si at 2.64 Å, 1 Ge at 2.81 Å, 1 Hg at 3.12 Å and 1 As at 3.14 Å.", "These energies put the crystal 47 meV per atom above its competing phases of other formulas, so it is taken as level with them, which narrows the chemical potentials' range or fixes them.", "The charge +1 would be stable if its energy weren't taken to move with the valence-band top from r²SCAN to HSE06. In our runs HSE06 gave about two thirds of such defects a positive charge, so any level near that band may be wrong, and +1 may be stable.", "With the Fermi level at the valence-band top, the formation energy is 2.53 eV at a charge of +3, 1.64 eV at +1 and 3.17 eV at −3. By these runs those charges are never stable, and in a larger cell the defect may not keep them.", "The level (0/−1) is probably shallow, since nearly all of its depth is the correction for the cell's size. The level (0/−1) lies so near the conduction-band bottom that the charge −1 may not be stable. Only the nearest neighbours are listed, so longer bonds may be left out.", "The remaining notes are on the crystal's structure and ground state.", "The ground state's bands, in r²SCAN+rVV10, touch or overlap only slightly, and that functional can close a real gap."]}, "run_times": {"this_property": ["Our DFT code, r²SCAN single point, 2 runs (8 atoms): 8 s (4×4×4 k-mesh) and 14 s (200 k-points) on 4 vCPUs (AMD EPYC).", "Our DFT code, r²SCAN single point with band energies, 5 runs (8 atoms): from 7 s (5×5×5 k-mesh, bands at 4 k-points) to 30 s (128 k-points, bands at 98 k-points) on 4 vCPUs (AMD EPYC), summing to 80 s.", "Our DFT code, r²SCAN single point with band energies (8 atoms, 128 k-points, bands at 545 k-points): 30 s on 16 vCPUs (AMD EPYC).", "Our DFT code, HSE06 single point with band energies, 4 runs (8 atoms, 75 k-points, bands at 3 k-points): 66 s to 1.8 min each on 16 vCPUs (AMD EPYC), summing to 5.3 min.", "Our DFT code, r²SCAN DFPT permittivity and Born charges with their ground state (8 atoms, 4×4×4 k-mesh): 3.0 min on 16 vCPUs (AMD EPYC).", "Our DFT code, r²SCAN DFPT Γ-point phonons with their ground state (8 atoms, 4×4×4 k-mesh): 11 min on 16 vCPUs (AMD EPYC).", "pydefect, finite-size charge corrections, 26 runs: 2 to 3 s each on 4 vCPUs (AMD EPYC), summing to 58 s.", "Its runs, timed or not, include those on the perfect crystal, and any on an element, but not those behind its hull of competing phases."]}}